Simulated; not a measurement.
{"formula": "SrGa2O4", "space_group": "P2_1/c", "property": "the electronic and static permittivities, Born charges and optical vibrations at Γ", "method": {"name": "the dielectric response, starting from the crystal as relaxed in HSE06+D3", "program": "our DFT code", "run_in": "HSE06+D3", "by_quantity": ["birefringence: HSE06+D3, of the electrons alone, at long wavelengths; in size", "refractive index: HSE06+D3, of the electrons alone, at long wavelengths"], "in_general": "Perturbation theory gives the electronic permittivity and, except in most magnets, the Born charges. Where it can't take the ground state's functional, another stands in. Harmonic vibrations give the ions' part. Against measurements, r²SCAN's electronic permittivity was typically 5% off (HSE06's 2%), at worst 31% high or 66% low, and the top frequency 3%. Across 120 crystals, r²SCAN's static permittivity was typically 4% off below 20, and 21% above. Our DFT code gives the electrons' response and force constants. A repeat uses VASP. Our own scripts take slopes where runs give only forces or Berry phases, impose symmetry and sum rules, find the modes, and apply Gonze and Lee's formulas.", "caveats": ["Our DFT code calculated the response to a field and the vibrations at Γ by perturbation theory in HSE06+D3, for the relaxed crystal. The force constants come from a coarser k-mesh than usual, and are corrected by the change that r²SCAN shows between the two. The field's k-mesh was a little too coarse. So the response is corrected by two thirds of the change that r²SCAN shows from that mesh to a converged one, since HSE06's electronic permittivity changed by about that share in our tests.", "Those differ slightly, which adds to the error of any difference between the runs, and can by itself fail a check."]}, "values": {"electronic_permittivity": 3.05, "static_permittivity": 9.5, "refractive_index": 1.746, "birefringence": 0.038, "lowest_optical_vibration_at_Γ_in_cm⁻¹": 51, "highest_vibration_at_Γ_without_the_longitudinal_shift_in_cm⁻¹": 790, "highest_vibration_at_Γ_with_the_longitudinal_shift_in_cm⁻¹": 802}, "structure": {"cell": {"a": 8.28, "b": 8.924, "c": 10.646, "beta": 94.14}, "sites": [["Sr", "4e", 0.0061, 0.2097, 0.369], ["Sr", "4e", 0.4635, 0.7369, 0.151], ["Ga", "4e", 0.1774, 0.0549, 0.1398], ["Ga", "4e", 0.2228, 0.5637, 0.3699], ["Ga", "4e", 0.2935, 0.1083, 0.6202], ["Ga", "4e", 0.3033, 0.595, 0.8903], ["O", "4e", 0.0226, 0.0149, 0.8216], ["O", "4e", 0.1494, 0.2434, 0.0762], ["O", "4e", 0.2142, 0.5642, 0.0413], ["O", "4e", 0.2257, 0.749, 0.2919], ["O", "4e", 0.2639, 0.5846, 0.5394], ["O", "4e", 0.2818, 0.0799, 0.2988], ["O", "4e", 0.3555, 0.0578, 0.7846], ["O", "4e", 0.49, 0.1619, 0.565]], "relaxed_in": "HSE06+D3", "starting_structure": "a calculated one from the Materials Project"}, "notes_on_the_results": {"notes": ["Our DFT code calculated the response to a field and the vibrations at Γ by perturbation theory in HSE06+D3, for the relaxed crystal. The force constants come from a coarser k-mesh than usual, and are corrected by the change that r²SCAN shows between the two. The field's k-mesh was a little too coarse. So the response is corrected by two thirds of the change that r²SCAN shows from that mesh to a converged one, since HSE06's electronic permittivity changed by about that share in our tests. Uncorrected, its mean is 3.03.", "Electronic permittivity ε∞, with the ions held: 3.06 along b, and from 2.97 to 3.11 in the plane of a and c, with a mean of 3.05. Well below the gap and above the vibrations, the mean gives a refractive index of 1.746, and the birefringence is 0.038.", "Born charges in e, as means over directions, with their range over an element's sites: Sr +2.48 to +2.49, Ga +2.67 to +2.70, O −1.99 to −1.93.", "Static permittivity, with the ions free and the cell held: 9.97 along b, and from 8.29 to 10.3 in the plane of a and c, with a mean of 9.53. Of the 6.49 that the ions add to the mean, 0.55 comes from the vibration at 136 cm⁻¹ (kinetic energy 35% Ga, 33% Sr and 32% O). The lowest vibration that adds 0.1 or more is at 68 cm⁻¹ (57% Sr, 25% O and 18% Ga), and adds 0.21. The polar vibrations' mean frequency, weighted by what each adds and taken over inverse squares, is 147 cm⁻¹. That leaves out those under 68 cm⁻¹, which together add only 0.08.", "Optical vibrations at Γ, without the longitudinal shift, run from 51 to 790 cm⁻¹, and number 165. The lowest one's kinetic energy is 39% Sr, 32% Ga and 29% O, and the highest one's 94% O. With the field that a long polar wave brings, the highest frequency in any direction is 802 cm⁻¹."]}, "run_times": {"this_calculation": ["Our DFT code, HSE06+D3 DFPT Γ-point phonons with their ground state (56 atoms, 6 k-points): 36 min on 32 vCPUs (AMD EPYC).", "Our DFT code, r²SCAN DFPT Γ-point phonons with their ground state, 2 runs (56 atoms): 2.4 min (6 k-points) and 4.2 min (12 k-points) on 16 vCPUs (AMD EPYC).", "Our DFT code, HSE06 single point (56 atoms, 4 k-points): 21 s on 16 vCPUs (AMD EPYC).", "Our DFT code, HSE06 DFPT permittivity and Born charges with their ground state (56 atoms, 4 k-points): 21 min on 32 vCPUs (AMD EPYC).", "Our DFT code, r²SCAN DFPT permittivity and Born charges with their ground state (56 atoms, 4 k-points): 2.4 min on 16 vCPUs (AMD EPYC).", "Our DFT code, r²SCAN DFPT permittivity and Born charges with their ground state (56 atoms, 12 k-points, 12-point k-mesh for the density and further k-points of its own for the field's response): 83 s on 16 vCPUs (AMD EPYC).", "Together these used 33 vCPU-hours."]}}